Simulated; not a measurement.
{"title": "The residual resistivity of Ta (bcc) with W on sites of Ta, 12.0 for each 100 of all its sites", "composition, at.%": {"Ta": 88.0, "W": 12.0}, "the perfect crystal": "Ta (bcc), Im-3m (229)", "series": ["The residual resistivity of Ta (bcc) with W on sites of Ta", "The residual resistivity of Ta (bcc) with defects, about 12 for each 100 of all the crystal's sites", "The residual resistivity of metals with W on sites of the host, about 12 for each 100 of all the crystal's sites"], "method": "The Kubo–Greenwood formula, summed by our own script on the levels and velocities of plane-wave PAW DFT in VASP 6.6.1, in r²SCAN, PBEsol and LDA, all on structures that PBEsol relaxed at 400 eV on 2×2×2 k-points. Each method has one self-consistent run on each cell, on 8 other inequivalent k-points, at 400 eV, with a Gaussian smearing of 0.1 eV and the PBE PAW datasets Ta and W. The runs have no spin, and no moments were tried. A periodic cell conducts perfectly by itself, so each one's conductivity, as a mean over directions, was summed with an added scattering rate η of 0.1 to 0.5 eV (a Lorentzian's half width), and fitted to 1/(ρ + aη) + cη. The result is the cells' mean ρ, and the extrapolation is our own. The atoms are at rest, so it leaves out phonons, as well as grain boundaries, surfaces, spin–orbit coupling and localisation beyond the cell.", "structures found by": "Three supercells of different shapes each had 200 Ta sites. In each, 24 random Ta atoms were replaced by W. Each cell was shaken and relaxed on the learned potential PET-MAD, and PBEsol then relaxed its atoms and its cell. The disorder is frozen in, and wasn't annealed. We didn't calculate whether the crystal would hold so much, or would hold it in this form, so a real film may instead have other defects, clusters or a second phase.", "our tests": "We compared about 680 of our results with about 3 defects for each 100 sites, in PBEsol, with the dilute limit by another method and program, which they needn't match exactly. In hosts with ample carriers, about 530 defects with no spin gave a median of 0.99 times that limit, with four fifths between 0.78 and 1.22 times, and all between 0.3 and 2.5. Another 70 weak scatterers, whose limit is under 5 µΩ·cm, gave 0.8 to 2.3 times, and 34 that were run with spin 0.2 to 1.9. In semimetals and other hosts with few carriers, 46 gave 0.1 to 3.3 times. That leaves out the cases that we call unresolved and ten whose guests lay in another place, and no larger amount was compared. The functionals share these errors, so their spread is no bound on them.", "lab check": "This method narrowly passed its lab check on crystals. r²SCAN (or PBEsol, for three with moments) was off by a factor of 1.32 on average, where our limit for passing is 1.35, against the measured residual resistivities of 21 crystals with 2 to 26% of vacancies or solutes. It gave 0.6 to 1.3 times the measured value, but 3.5 times for one nitride whose perfect crystal is unstable. It put in the right order all ten pairs that differ only in amount, and whose measured values differ by over 20%. None had interstitials or exchanged atoms, and none was of NiAl, TiN, Ru, Mo, Rh or Ir.", "results": {"r²SCAN": {"the residual resistivity, in µΩ·cm": 4.7, "the same from each cell alone, µΩ·cm": [4.3, 5.0, 4.7], "the same from η of 0.2 to 0.6 eV, µΩ·cm": 5.2, "the same for the perfect crystal, which should give zero, µΩ·cm": 0.0, "states at the Fermi level, per eV and atom": 1.1, "the perfect crystal's states there": 1.2}, "PBEsol": {"the residual resistivity, in µΩ·cm": 4.8, "the same from each cell alone, µΩ·cm": [4.8, 5.2, 4.5], "the same from η of 0.2 to 0.6 eV, µΩ·cm": 5.4, "the same for the perfect crystal, which should give zero, µΩ·cm": 0.0, "states at the Fermi level, per eV and atom": 1.1, "the perfect crystal's states there": 1.3}, "LDA": {"the residual resistivity, in µΩ·cm": 5.2, "the same from each cell alone, µΩ·cm": [5.3, 5.7, 4.5], "the same from η of 0.2 to 0.6 eV, µΩ·cm": 5.8, "the same for the perfect crystal, which should give zero, µΩ·cm": 0.0, "states at the Fermi level, per eV and atom": 1.1, "the perfect crystal's states there": 1.3}}, "the methods' range, as % of their mean": 10, "the resistivity over the number of defects for each 100 of all the sites, µΩ·cm": {"r²SCAN": 0.39, "PBEsol": 0.4, "LDA": 0.43}, "each element's rough share of the states at the Fermi level within the atoms' spheres, in r²SCAN, %": {"Ta": 92, "W": 8}, "the relaxed cells, in PBEsol": {"density, g/cm³": 17.5, "the perfect crystal's density, g/cm³": 17.1, "swelling over the perfect crystal with as many sites, % by volume (unsure by 0.5 points or more)": -1.6, "the largest principal strain of any cell against the perfect crystal, at equal volumes, % (unsure by up to 2 points)": 0.3, "rms move of the atoms from their sites, Å": 0.04, "shortest and typical distance from an atom of the first element to the nearest of the second, Å": {"W–W": [2.75, 3.02], "W–Ta": [2.75, 2.77], "Ta–Ta": [2.78, 2.81]}}, "the first cell": {"vectors, Å": [[-3.248, -6.507, -13.01], [3.248, -13.031, 6.513], [-14.659, -1.635, 4.894]], "atoms, Å": [["Ta", -9.76, -19.55, -3.22], ["Ta", -8.2, -17.89, -4.9], ["Ta", -6.49, -16.26, -6.52], ["Ta", -6.53, -19.53, -3.24], ["Ta", -4.88, -17.9, -4.88], ["Ta", -3.24, -16.24, -6.54], ["Ta", -1.63, -17.91, -4.88], ["Ta", -14.65, -14.66, -4.88], ["Ta", -14.64, -17.94, -1.62], ["Ta", -13.05, -16.25, -3.23], ["Ta", -11.4, -14.68, -4.89], ["Ta", -9.77, -13.03, -6.48], ["Ta", -8.18, -11.4, -8.13], ["Ta", -6.51, -9.78, -9.75], ["Ta", -4.86, -8.14, -11.37], ["Ta", -11.43, -17.93, -1.63], ["Ta", -8.19, -14.7, -4.88], ["Ta", -6.5, -13.05, -6.52], ["Ta", -4.86, -11.38, -8.13], ["Ta", -3.22, -9.76, -9.73], ["Ta", -8.18, -17.88, -1.64], ["Ta", -6.51, -16.29, -3.26], ["Ta", -4.88, -14.66, -4.87], ["Ta", -3.26, -13.06, -6.54], ["Ta", -1.59, -11.42, -8.11], ["Ta", -4.88, -17.91, -1.61], ["Ta", -3.24, -16.27, -3.25], ["Ta", -1.57, -14.62, -4.87], ["Ta", 0.03, -16.32, -3.27], ["Ta", -16.28, -9.8, -6.51], ["Ta", -14.69, -8.1, -8.12], ["Ta", -14.65, -11.41, -4.87], ["Ta", -13.05, -9.76, -6.51], ["Ta", -11.38, -8.16, -8.1], ["Ta", -13.05, -13.05, -3.21], ["Ta", -11.42, -11.41, -4.91], ["Ta", -8.16, -8.17, -8.1], ["Ta", -6.5, -6.51, -9.76], ["Ta", -13.07, -16.24, 0.01], ["Ta", -11.38, -14.68, -1.63], ["Ta", -9.8, -13.01, -3.25], ["Ta", -8.17, -11.39, -4.9], ["Ta", -6.5, -9.78, -6.5], ["Ta", -4.88, -8.14, -8.13], ["Ta", -3.2, -6.51, -9.76], ["Ta", -11.44, -17.94, 1.63], ["Ta", -9.79, -16.29, 0.03], ["Ta", -8.18, -14.68, -1.64], ["Ta", -6.52, -13.03, -3.26], ["Ta", -4.87, -11.4, -4.88], ["Ta", -3.21, -9.75, -6.52], ["Ta", -8.14, -17.89, 1.67], ["Ta", -6.52, -16.28, 0.0], ["Ta", -4.88, -14.66, -1.61], ["Ta", -3.26, -13.03, -3.25], ["Ta", -1.57, -11.43, -4.88], ["Ta", -3.24, -16.28, 0.02], ["Ta", -1.57, -14.62, -1.62], ["Ta", 0.0, -16.3, 0.02], ["Ta", -14.7, -8.14, -4.87], ["Ta", -13.02, -6.51, -6.5], ["Ta", -14.65, -11.37, -1.6], ["Ta", -13.04, -9.76, -3.24], ["Ta", -11.39, -8.17, -4.89], ["Ta", -9.78, -6.49, -6.5], ["Ta", -13.07, -13.07, 0.02], ["Ta", -11.44, -11.39, -1.58], ["Ta", -9.79, -9.78, -3.23], ["Ta", -8.16, -8.17, -4.9], ["Ta", -6.51, -6.51, -6.49], ["Ta", -4.86, -4.89, -8.13], ["Ta", -13.07, -16.25, 3.27], ["Ta", -11.4, -14.65, 1.65], ["Ta", -9.79, -13.03, 0.02], ["Ta", -8.16, -11.4, -1.61], ["Ta", -6.51, -9.77, -3.25], ["Ta", -4.85, -8.13, -4.85], ["Ta", -3.23, -6.54, -6.53], ["Ta", -9.8, -16.28, 3.28], ["Ta", -8.13, -14.68, 1.68], ["Ta", -6.52, -13.03, 0.02], ["Ta", -4.88, -11.4, -1.62], ["Ta", -3.23, -9.79, -3.25], ["Ta", -1.63, -8.11, -4.86], ["Ta", -4.88, -14.65, 1.69], ["Ta", -3.27, -13.03, 0.0], ["Ta", -1.57, -11.43, -1.62], ["Ta", -14.62, -11.35, 1.65], ["Ta", -1.63, -14.62, 1.64], ["Ta", 1.61, -14.62, 1.6], ["Ta", -16.26, -6.52, -3.2], ["Ta", -13.05, -6.54, -3.22], ["Ta", -11.43, -8.17, -1.59], ["Ta", -9.78, -6.54, -3.24], ["Ta", -8.16, -4.86, -4.85], ["Ta", -13.05, -13.05, 3.29], ["Ta", -11.46, -11.37, 1.64], ["Ta", -9.77, -9.77, 0.03], ["Ta", -8.14, -8.15, -1.61], ["Ta", -6.53, -6.51, -3.25], ["Ta", -4.84, -4.9, -4.85], ["Ta", -11.4, -14.66, 4.9], ["Ta", -9.81, -13.0, 3.3], ["Ta", -8.16, -11.4, 1.65], ["Ta", -6.51, -9.77, 0.02], ["Ta", -4.84, -8.11, -1.61], ["Ta", -1.61, -4.92, -4.87], ["Ta", -9.77, -16.28, 6.54], ["Ta", -8.11, -14.65, 4.91], ["Ta", -6.54, -13.01, 3.26], ["Ta", -4.86, -11.42, 1.67], ["Ta", -3.25, -9.79, 0.02], ["Ta", -1.67, -8.11, -1.62], ["Ta", -4.91, -14.64, 4.88], ["Ta", -1.62, -11.43, 1.64], ["Ta", 0.0, -9.74, -0.02], ["Ta", -1.67, -14.64, 4.87], ["Ta", 0.04, -13.04, 3.3], ["Ta", -13.04, -13.02, 6.5], ["Ta", -14.66, -4.88, -1.6], ["Ta", -14.61, -8.18, 1.65], ["Ta", -13.05, -6.52, 0.01], ["Ta", -11.39, -4.87, -1.63], ["Ta", -11.42, -8.17, 1.67], ["Ta", -9.78, -6.53, 0.0], ["Ta", -8.16, -4.86, -1.64], ["Ta", -6.49, -3.27, -3.24], ["Ta", -9.78, -9.81, 3.3], ["Ta", -8.15, -8.11, 1.69], ["Ta", -6.54, -6.51, 0.0], ["Ta", -4.84, -4.92, -1.61], ["Ta", -3.22, -3.22, -3.23], ["Ta", -11.4, -14.65, 8.19], ["Ta", -9.81, -13.0, 6.49], ["Ta", -8.11, -11.4, 4.94], ["Ta", -6.52, -9.78, 3.26], ["Ta", -4.89, -8.1, 1.64], ["Ta", -1.66, -4.94, -1.62], ["Ta", -8.16, -14.61, 8.15], ["Ta", -4.9, -11.41, 4.91], ["Ta", -3.24, -9.74, 3.28], ["Ta", -1.64, -8.13, 1.6], ["Ta", 0.04, -6.54, -0.02], ["Ta", -3.26, -13.03, 6.53], ["Ta", -1.66, -11.43, 4.86], ["Ta", -0.01, -9.74, 3.29], ["Ta", 0.02, -13.05, 6.49], ["Ta", 1.62, -11.39, 4.89], ["Ta", -14.69, -4.87, 1.66], ["Ta", -13.05, -6.51, 3.27], ["Ta", -11.39, -4.92, 1.66], ["Ta", -9.77, -3.28, 0.04], ["Ta", -13.01, -9.8, 6.51], ["Ta", -11.38, -8.13, 4.87], ["Ta", -8.14, -4.93, 1.68], ["Ta", -6.52, -3.26, 0.0], ["Ta", -11.41, -11.41, 8.2], ["Ta", -9.81, -9.81, 6.5], ["Ta", -8.16, -8.12, 4.9], ["Ta", -4.89, -4.93, 1.63], ["Ta", -3.24, -3.23, -0.02], ["Ta", -8.13, -11.4, 8.15], ["Ta", -4.95, -8.15, 4.89], ["Ta", -3.23, -6.54, 3.3], ["Ta", -1.64, -4.91, 1.61], ["Ta", -0.02, -3.25, -0.02], ["Ta", 0.01, -6.56, 3.29], ["Ta", -13.0, -3.28, 3.26], ["Ta", -13.04, -6.53, 6.52], ["Ta", -11.36, -4.94, 4.89], ["Ta", -9.78, -3.25, 3.27], ["Ta", -8.17, -1.61, 1.61], ["Ta", -8.15, -4.93, 4.89], ["Ta", -6.53, -3.25, 3.24], ["Ta", -4.88, -1.63, 1.63], ["Ta", -11.39, -14.65, 11.39], ["W", -1.59, -14.64, -8.11], ["W", -13.02, -13.04, -6.48], ["W", -13.03, -19.54, 0.02], ["W", -9.79, -16.29, -3.24], ["W", -14.67, -14.68, -1.64], ["W", -9.79, -9.78, -6.5], ["W", -16.25, -9.77, -3.22], ["W", 0.0, -13.02, -3.25], ["W", -6.52, -16.28, 3.28], ["W", 0.0, -13.01, 0.02], ["W", -14.66, -8.17, -1.6], ["W", -13.05, -9.76, 0.0], ["W", -3.24, -6.51, -3.26], ["W", -3.26, -13.02, 3.27], ["W", -13.01, -9.79, 3.29], ["W", -11.43, -11.39, 4.89], ["W", -3.26, -6.51, 0.02], ["W", -6.53, -13.03, 6.53], ["W", -9.78, -6.53, 3.26], ["W", -6.51, -6.52, 3.27], ["W", -1.62, -1.63, -1.63], ["W", -9.78, -13.02, 9.76], ["W", -6.54, -9.77, 6.5], ["W", -1.63, -8.15, 4.88]]}, "run_times": ["relaxations with the learned potential PET-MAD, and not DFT, 4 runs (200 atoms): 20 to 104 s each on 4 vCPUs (AMD EPYC).", "PBEsol relaxation, in VASP, 8 runs (200 atoms): 259 to 2,623 s each on 32 vCPUs (AMD EPYC, Intel Xeon).", "r²SCAN single point with optical matrix elements, in VASP, 6 runs (200 atoms): 2,784 to 10,599 s each on 32 vCPUs (AMD EPYC, Intel Xeon).", "PBEsol single point with optical matrix elements, in VASP, 6 runs (200 atoms): 925 to 5,171 s each on 32 vCPUs (AMD EPYC, Intel Xeon).", "LDA single point with optical matrix elements, in VASP, 6 runs (200 atoms): 1,363 to 3,402 s each on 32 vCPUs (AMD EPYC, Intel Xeon)."]}